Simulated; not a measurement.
{"series": "Ions by the loss of PH3 from M(CO)3(PH3), in the gas", "what_changes": "the central atom, M", "about": "These values are gathered from the members' own records, and the series may have further members that aren't given here. A pair of members is compared in the methods that have both. The methods disagree on it if two put it in opposite orders, each by more than any stated margin, and it's otherwise too close to tell if one is within that margin. Signs are counted likewise. A percentage is null where the mean size is within the margin. Agreement between methods doesn't show that they're right.", "quantities": [{"quantity": "the threshold at 0 K of dissociative ionisation, in eV", "methods_and_checks": ["A threshold is the least energy that an electron has to bring for the parts at rest, with no barrier or resonance calculated, and a negative one means that the step gives out energy. Single points in PySCF, in a triple-zeta basis with diffuse functions (quadruple zeta for CCSD(T)), on ωB97X-D3(BJ) structures, with a shared spin–orbit shift and, unless the value is vertical, zero-point energy. A member may never have been made. Each ion has the lowest form that any start reached. Other isomers weren't searched for, and may lie lower. The check that follows covers only the members that are marked as within it. On 16 measured thresholds of dissociative ionisation (of halomethanes, three hydrides and three carbonyls), ωB97M-V is off by a mean of 0.25 eV (2.1%), which passes the limit of 3% that was set beforehand, as do its trends."], "members": [{"member": "e⁻ + Mo(CO)3(PH3) → Mo(CO)3⁺ + PH3 + 2 e⁻", "note": "ωB97M-V is 0.44 eV from CCSD(T) for this value, so the main value is unsure.", "ωB97M-V": 8.93, "PBE0-D3(BJ)": 9.41, "r²SCAN-D4": 9.49, "B2GP-PLYP-D3(BJ)": 9.69, "CCSD(T)": 9.37}, {"member": "e⁻ + W(CO)3(PH3) → W(CO)3⁺ + PH3 + 2 e⁻", "ωB97M-V": 9.28, "PBE0-D3(BJ)": 9.74, "r²SCAN-D4": 9.8, "B2GP-PLYP-D3(BJ)": 9.94, "CCSD(T)": 9.62}, {"member": "e⁻ + Fe(CO)3(PH3) → Fe(CO)3⁺ + PH3 + 2 e⁻", "note": "The methods disagree on the spin of Fe(CO)3(PH3): the singlet is lower in B2GP-PLYP-D3(BJ), by up to 1.57 eV. The relaxed Fe(CO)3(PH3) is taken as the triplet in every method. ωB97M-V is 0.76 eV from CCSD(T) for this value, so the main value is unsure. Its own record has more doubts.", "ωB97M-V": 7.78, "PBE0-D3(BJ)": 8.27, "r²SCAN-D4": 9.16, "B2GP-PLYP-D3(BJ)": 8.4, "CCSD(T)": 8.54}, {"member": "e⁻ + Ru(CO)3(PH3) → Ru(CO)3⁺ + PH3 + 2 e⁻", "note": "ωB97M-V is 0.48 eV from CCSD(T) for this value, so the main value is unsure. CCSD(T) is unsure, since its triples move it by 0.66 eV for this value.", "ωB97M-V": 8.64, "PBE0-D3(BJ)": 9.09, "r²SCAN-D4": 9.29, "B2GP-PLYP-D3(BJ)": 9.57, "CCSD(T)": 9.13}, {"member": "e⁻ + Ni(CO)3(PH3) → Ni(CO)3⁺ + PH3 + 2 e⁻", "note": "ωB97M-V is 0.90 eV from CCSD(T) for this value, so the main value is unsure. CCSD(T) is unsure, since its triples move it by 1.49 eV for this value. Its own record has more doubts.", "ωB97M-V": 8.42, "PBE0-D3(BJ)": 8.83, "r²SCAN-D4": 9.77, "B2GP-PLYP-D3(BJ)": 11.04, "CCSD(T)": 9.32}, {"member": "e⁻ + Pt(CO)3(PH3) → Pt(CO)3⁺ + PH3 + 2 e⁻", "ωB97M-V": 9.04, "PBE0-D3(BJ)": 9.32, "r²SCAN-D4": 9.46, "B2GP-PLYP-D3(BJ)": 9.49, "CCSD(T)": 9.12}], "agreement": {"margin": 0.05, "all methods": {"on_each_member's_sign": {"agree": 6, "disagree": 0}, "on_each_pair's_order": {"agree": 9, "disagree": 6}}, "PBE0-D3(BJ) against ωB97M-V": {"on_each_member's_sign": {"agree": 6, "disagree": 0}, "on_each_pair's_order": {"agree": 14, "disagree": 1}, "mean_difference": 0.428, "mean_absolute_difference_as_percent_of_the_mean_size": 4.9, "mean_absolute_difference_in_changes_between_members_as_percent_of_their_mean_size": 13.2}, "r²SCAN-D4 against ωB97M-V": {"on_each_member's_sign": {"agree": 6, "disagree": 0}, "on_each_pair's_order": {"agree": 10, "disagree": 3, "too_close_to_tell": 2}, "mean_difference": 0.813, "mean_absolute_difference_as_percent_of_the_mean_size": 9.4, "mean_absolute_difference_in_changes_between_members_as_percent_of_their_mean_size": 76.5}, "B2GP-PLYP-D3(BJ) against ωB97M-V": {"on_each_member's_sign": {"agree": 6, "disagree": 0}, "on_each_pair's_order": {"agree": 9, "disagree": 6}, "mean_difference": 1.01, "mean_absolute_difference_as_percent_of_the_mean_size": 11.6, "mean_absolute_difference_in_changes_between_members_as_percent_of_their_mean_size": 123.1}, "CCSD(T) against ωB97M-V": {"on_each_member's_sign": {"agree": 6, "disagree": 0}, "on_each_pair's_order": {"agree": 10, "disagree": 3, "too_close_to_tell": 2}, "mean_difference": 0.502, "mean_absolute_difference_as_percent_of_the_mean_size": 5.8, "mean_absolute_difference_in_changes_between_members_as_percent_of_their_mean_size": 56.1}}}, {"quantity": "the threshold at 0 K of dissociative attachment, with the electron on what remains, in eV", "methods_and_checks": ["A threshold is the least energy that an electron has to bring for the parts at rest, with no barrier or resonance calculated, and a negative one means that the step gives out energy. Single points in PySCF, in a triple-zeta basis with diffuse functions (quadruple zeta for CCSD(T)), on ωB97X-D3(BJ) structures, with a shared spin–orbit shift and, unless the value is vertical, zero-point energy. A member may never have been made. Each ion has the lowest form that any start reached. Other isomers weren't searched for, and may lie lower. Thresholds of attachment aren't checked against measurements."], "members": [{"member": "e⁻ + Mo(CO)3(PH3) → Mo(CO)3⁻ + PH3", "ωB97M-V": 0.14, "PBE0-D3(BJ)": 0.06, "r²SCAN-D4": -0.07, "B2GP-PLYP-D3(BJ)": 0.1, "CCSD(T)": -0.08}, {"member": "e⁻ + W(CO)3(PH3) → W(CO)3⁻ + PH3", "ωB97M-V": -0.16, "PBE0-D3(BJ)": -0.19, "r²SCAN-D4": -0.3, "B2GP-PLYP-D3(BJ)": -0.12, "CCSD(T)": -0.36}, {"member": "e⁻ + Fe(CO)3(PH3) → Fe(CO)3⁻ + PH3", "note": "The methods disagree on the spin of Fe(CO)3(PH3): the singlet is lower in B2GP-PLYP-D3(BJ), by up to 1.57 eV. The relaxed Fe(CO)3(PH3) is taken as the triplet in every method. The methods disagree on the spin of Fe(CO)3⁻: the quartet is lower in B2GP-PLYP-D3(BJ), by up to 0.21 eV. The relaxed Fe(CO)3⁻ is taken as the doublet in every method. Its own record has more doubts.", "ωB97M-V": -0.2, "PBE0-D3(BJ)": -0.36, "r²SCAN-D4": -0.59, "B2GP-PLYP-D3(BJ)": -0.39, "CCSD(T)": -0.37}, {"member": "e⁻ + Ru(CO)3(PH3) → Ru(CO)3⁻ + PH3", "ωB97M-V": -0.1, "PBE0-D3(BJ)": -0.19, "r²SCAN-D4": -0.4, "B2GP-PLYP-D3(BJ)": -0.22, "CCSD(T)": -0.19}, {"member": "e⁻ + Ni(CO)3(PH3) → Ni(CO)3⁻ + PH3", "note": "The double hybrid lies 0.63 eV outside the other functionals' range for this value. Either side may be wrong, as where one determinant describes a species badly. In the reference determinant of B2GP-PLYP-D3(BJ), Ni(CO)3⁻ is a mixture of spins (⟨S²⟩ is 0.99, against 0.75 for a pure doublet), which makes B2GP-PLYP-D3(BJ) less sure.", "ωB97M-V": -0.03, "PBE0-D3(BJ)": -0.23, "r²SCAN-D4": -0.35, "B2GP-PLYP-D3(BJ)": 0.6, "CCSD(T)": 0.06}, {"member": "e⁻ + Pt(CO)3(PH3) → Pt(CO)3⁻ + PH3", "ωB97M-V": -0.47, "PBE0-D3(BJ)": -0.68, "r²SCAN-D4": -0.88, "B2GP-PLYP-D3(BJ)": -0.5, "CCSD(T)": -0.57}], "agreement": {"margin": 0.05, "all methods": {"on_each_member's_sign": {"agree": 4, "disagree": 2}, "on_each_pair's_order": {"agree": 10, "disagree": 2, "too_close_to_tell": 3}}, "PBE0-D3(BJ) against ωB97M-V": {"on_each_member's_sign": {"agree": 5, "disagree": 0, "too_close_to_tell": 1}, "on_each_pair's_order": {"agree": 11, "disagree": 0, "too_close_to_tell": 4}, "mean_difference": -0.128, "mean_absolute_difference_as_percent_of_the_mean_size": 70.0, "mean_absolute_difference_in_changes_between_members_as_percent_of_their_mean_size": 36.7}, "r²SCAN-D4 against ωB97M-V": {"on_each_member's_sign": {"agree": 4, "disagree": 1, "too_close_to_tell": 1}, "on_each_pair's_order": {"agree": 11, "disagree": 1, "too_close_to_tell": 3}, "mean_difference": -0.295, "mean_absolute_difference_as_percent_of_the_mean_size": 160.9, "mean_absolute_difference_in_changes_between_members_as_percent_of_their_mean_size": 52.8}, "B2GP-PLYP-D3(BJ) against ωB97M-V": {"on_each_member's_sign": {"agree": 5, "disagree": 0, "too_close_to_tell": 1}, "on_each_pair's_order": {"agree": 12, "disagree": 2, "too_close_to_tell": 1}, "mean_difference": 0.0483, "mean_absolute_difference_as_percent_of_the_mean_size": 95.5, "mean_absolute_difference_in_changes_between_members_as_percent_of_their_mean_size": 126.8}, "CCSD(T) against ωB97M-V": {"on_each_member's_sign": {"agree": 4, "disagree": 1, "too_close_to_tell": 1}, "on_each_pair's_order": {"agree": 13, "disagree": 1, "too_close_to_tell": 1}, "mean_difference": -0.115, "mean_absolute_difference_as_percent_of_the_mean_size": 79.1, "mean_absolute_difference_in_changes_between_members_as_percent_of_their_mean_size": 53.9}}}]}